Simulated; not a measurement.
{"guest": "S", "face": "Mo₃Si(110)", "about": "S in place of Mo, from the face inwards. That bears on whether it gathers at the face of a growing film of Mo3Si, or is buried in it. The face was cut from the crystal with a = 4.89 Å, with Si outermost.", "method": "Plane-wave PAW DFT in VASP 6.6.1, with its usual datasets at 450 eV. rev-vdW-DF2 made the structures, from the proposals of the learned potential PET-MAD. RPBE, BEEF-vdW and r²SCAN+rVV10 are single points on those, with all lengths scaled to each one's own lattice. The face is an ideal one, in a small cell with no other defect, and energies are electronic unless they say otherwise. The slab is Mo36Si16, 10.1 Å thick with its lowest 16 atoms held, in a cell of 0.68 nm² by 23.9 Å. Its k-mesh is 3×3 for structures and 4×4 shifted for energies, which are extrapolated from a Gaussian smearing of 0.2 eV, and have a dipole correction. The slab's runs have no spin, and each state was tested for a magnet from one start in rev-vdW-DF2. Against rev-vdW-DF2's, lengths are +0.8% in RPBE, +0.4% in BEEF-vdW, -0.2% in r²SCAN+rVV10. The guest is counted from H2S less H2, in the gas, and the atom that it replaces from solid Mo, which needn't be in equilibrium with this compound.", "search": "One Mo atom was replaced in each of 4 of its planes. At each site, PET-MAD relaxed 32 starts up to 1.5 Å off the site, and DFT the lowest one or two that stayed within 2.4 Å of it and left the other atoms on theirs. Any structure in which whole planes of the film had slid was set aside, even if lower, since these values are for the unfaulted film. The guest may be lower between the atoms, on top of the face, or where a neighbour has filled the site, none of which is sought here, and nor is any barrier.", "known_errors": ["Our check against measurements, mostly quoted ones, had only lone atoms in pure metals, with no halogen and only two on a lattice site. It added the interstitials' zero-point energies. For the deepest H's energy against the enthalpy of solution in the bulk, in 14 cases (H), rev-vdW-DF2 was off by a mean 0.11 eV (24% of their mean size), and by 21% in the changes between them, which met our mark. The first figure is 42% in RPBE, 52% in BEEF-vdW and 23% in r²SCAN+rVV10. For the face's state against the deepest, beside the enthalpy of segregation, in 15 cases (C, S, Si and H), rev-vdW-DF2 was off by a mean 0.29 eV (23% of their mean size), and by 56% in the changes between them, which missed our mark. The first figure is 25% in RPBE, 25% in BEEF-vdW and 30% in r²SCAN+rVV10. Those on a lattice site were off by 0.70 eV (50%) and 0.75 eV (79%), against measurements that we had marked beforehand as weak.", "In random samples, the differences between a case's states and tops moved by a mean 0.01 eV (1% of their mean size) and at most 0.10 eV, in 174 cases, with two more k-points each way in rev-vdW-DF2. Lone atoms' formation energies then moved by a mean 0.01 eV (1% of their mean size) and at most 0.14 eV, in 171 cases. The Bader charges' grid wasn't tested.", "Our DFT code, a second code with its own datasets, differed on the energies between states and tops by a mean 0.02 eV (1% of their mean size) and at most 0.14 eV, in 122 cases, and in r²SCAN+rVV10 by a mean 0.02 eV (1% of their mean size) and at most 0.15 eV, in 122 cases. It didn't repeat the formation energies.", "On lattice sites, a larger slab moved those differences in rev-vdW-DF2 by a mean 0.11 eV (13% of their mean size) and at most 0.53 eV, in 18 cases, and the formation energies by a mean 0.09 eV (5% of their mean size) and at most 0.59 eV, in 20 cases.", "Between the atoms, a larger slab moved those differences in rev-vdW-DF2 by a mean 0.08 eV (4% of their mean size) and at most 0.37 eV, in 9 cases, and the formation energies by a mean 0.05 eV (4% of their mean size) and at most 0.20 eV, in 9 cases.", "With three times the starts, on the same potential, 1 of 119 states and 1 of 15 tops were new or over 0.05 eV lower."], "sites": [{"site_under_the_outermost_atoms_Å": 0.6, "the_guest_lies": "beside or over the vacancy, rather than in it", "formation_energy_eV": {"rev-vdW-DF2": 0.73, "RPBE": 1.38, "BEEF-vdW": 1.05, "r²SCAN+rVV10": 1.15, "range": "0.65 eV, 60% of their mean size", "signs": "agree"}, "energy_over_that_at_4.1_Å_eV": {"rev-vdW-DF2": -0.79, "RPBE": -0.8, "BEEF-vdW": -0.84, "r²SCAN+rVV10": -0.8, "range": "0.05 eV, 6% of their mean size", "signs": "agree"}, "in_rev-vdW-DF2": {"move_off_the_site_Å": 1.13, "height_over_the_clean_face's_outermost_atoms_Å": 0.1, "nearest_neighbours_Å": {"Si": [2.19], "Mo": [2.45, 2.67, 2.67]}, "bader_charge_e": -0.96, "largest_move_of_a_film_atom_Å": 0.52, "it_and_its_neighbours_Å": "S 0.00 0.00 0.10; Si -1.79 1.26 0.14; Mo -0.61 0.43 -2.24; Mo -2.17 -1.41 -0.56; Mo 0.60 2.51 -0.56"}}, {"site_under_the_outermost_atoms_Å": 1.5, "the_guest_lies": "beside or over the vacancy, rather than in it", "formation_energy_eV": {"rev-vdW-DF2": 0.35, "RPBE": 0.97, "BEEF-vdW": 0.66, "r²SCAN+rVV10": 0.63, "range": "0.62 eV, 95% of their mean size", "signs": "agree"}, "energy_over_that_at_4.1_Å_eV": {"rev-vdW-DF2": -1.17, "RPBE": -1.21, "BEEF-vdW": -1.24, "r²SCAN+rVV10": -1.32, "range": "0.15 eV, 12% of their mean size", "signs": "agree"}, "in_rev-vdW-DF2": {"move_off_the_site_Å": 1.23, "height_over_the_clean_face's_outermost_atoms_Å": -0.3, "nearest_neighbours_Å": {"Si": [2.4, 2.4], "Mo": [2.54, 2.54, 2.88, 2.88]}, "bader_charge_e": -0.95, "largest_move_of_a_film_atom_Å": 0.23, "it_and_its_neighbours_Å": "S 0.00 0.00 -0.30; Si 0.85 -2.22 0.01; Si -0.85 2.22 0.01; Mo -1.27 -1.81 -1.55; Mo 1.27 1.81 -1.55; Mo 2.82 -0.49 -0.59; Mo -2.82 0.50 -0.59"}}, {"site_under_the_outermost_atoms_Å": 2.4, "the_guest_lies": "in the site", "formation_energy_eV": {"rev-vdW-DF2": 1.69, "RPBE": 2.39, "BEEF-vdW": 2.09, "r²SCAN+rVV10": 2.17, "range": "0.70 eV, 34% of their mean size", "signs": "agree"}, "energy_over_that_at_4.1_Å_eV": {"rev-vdW-DF2": 0.17, "RPBE": 0.21, "BEEF-vdW": 0.2, "r²SCAN+rVV10": 0.22, "range": "0.05 eV, 25% of their mean size", "signs": "agree"}, "in_rev-vdW-DF2": {"move_off_the_site_Å": 0.63, "height_over_the_clean_face's_outermost_atoms_Å": -2.14, "nearest_neighbours_Å": {"Mo": [2.35, 2.44, 2.48, 2.49, 2.71], "Si": [2.39, 2.54]}, "bader_charge_e": -0.97, "largest_move_of_a_film_atom_Å": 0.25, "it_and_its_neighbours_Å": "S 0.00 0.00 -2.14; Mo 1.10 -1.56 -0.77; Si -1.02 -0.09 0.02; Mo -1.56 0.41 -3.97; Mo 1.02 1.59 -0.54; Mo 2.41 0.58 -2.41; Si 0.48 2.19 -3.36; Mo -1.73 1.98 -1.52"}}, {"site_under_the_outermost_atoms_Å": 4.1, "the_guest_lies": "in the site", "formation_energy_eV": {"rev-vdW-DF2": 1.52, "RPBE": 2.18, "BEEF-vdW": 1.89, "r²SCAN+rVV10": 1.95, "range": "0.66 eV, 35% of their mean size", "signs": "agree"}, "in_rev-vdW-DF2": {"move_off_the_site_Å": 0.69, "height_over_the_clean_face's_outermost_atoms_Å": -4.05, "nearest_neighbours_Å": {"Mo": [2.36, 2.4, 2.5, 2.52, 2.68], "Si": [2.43, 2.82]}, "bader_charge_e": -0.96, "largest_move_of_a_film_atom_Å": 0.28, "it_and_its_neighbours_Å": "S 0.00 0.00 -4.05; Mo -1.64 0.33 -5.72; Mo 1.02 -1.55 -2.54; Si 1.97 1.10 -3.15; Mo -0.35 2.48 -4.10; Mo 1.10 1.42 -5.82; Mo -0.39 0.98 -1.59; Si -2.53 0.91 -3.22"}}], "doubts": ["Some of these results are doubtful; see the notes after them."], "notes_on_the_results": {"doubts": ["The state at 0.6 Å isn't the lowest that was found. A structure with the guest over 2.4 Å from the site lies 0.54 eV lower, in rev-vdW-DF2 on the structures' mesh, and such structures weren't sought for themselves."]}, "run_times": ["rev-vdW-DF2 single points on a crystal at several volumes in VASP, 2 runs (1 to 8 atoms): 353 to 710 s each on 16 vCPUs (AMD EPYC).", "RPBE single points on a crystal at several volumes in VASP, 2 runs (1 to 8 atoms): 25 to 120 s each on 16 vCPUs (AMD EPYC).", "BEEF-vdW single points on a crystal at several volumes in VASP, 2 runs (1 to 8 atoms): 420 to 517 s each on 16 vCPUs (AMD EPYC, Intel Xeon).", "r²SCAN+rVV10 single points on a crystal at several volumes in VASP, 2 runs (1 to 8 atoms): 94 to 455 s each on 16 vCPUs (AMD EPYC).", "a search with the learned potential PET-MAD, 5 runs (52 atoms): 41 to 76 s each on 16 vCPUs (AMD EPYC, Intel Xeon).", "rev-vdW-DF2 relaxation of a slab in VASP, with the learned potential PET-MAD choosing the steps, 10 runs (52 atoms): 632 to 1,385 s each on 16 vCPUs (AMD EPYC, Intel Xeon).", "rev-vdW-DF2 single point on a slab in VASP, with Bader's charges by critic2, 6 runs (52 atoms): 475 to 758 s each on 16 vCPUs (AMD EPYC, Intel Xeon).", "RPBE, BEEF-vdW and r²SCAN+rVV10 single points on a slab in VASP, 5 runs (52 atoms): 2,655 to 4,340 s each on 16 vCPUs (AMD EPYC).", "rev-vdW-DF2 test for spin in VASP, 5 runs (52 atoms): 1,137 to 2,833 s each on 16 vCPUs (AMD EPYC).", "rev-vdW-DF2 relaxation of a molecule, and its single points in four functionals, in VASP, 2 runs (2 to 3 atoms): 132 to 206 s each on 16 vCPUs (AMD EPYC)."]}